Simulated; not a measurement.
{"material": "amorphous Ge₃₇Ti₃₂Nb₃₁ oxide", "family": "optical oxide films and glasses", "design": {"base": "Ge", "second": "Nb", "second_percent": 31, "third": "Ti", "third_percent": 32, "fourth": null, "fourth_percent": 0}, "nominal_atomic_percent": {"Ge": 11.73, "Nb": 9.83, "O": 68.3, "Ti": 10.14}, "method": "One cell of this glass, which learned potentials quenched from the melt and DFT then relaxed. One cell's values scatter about the glass's. Springs kept the hot anions from pairing. So fast a quench leaves more disorder than a real glass has, and the composition may really crystallise or unmix. VASP then calculated the cells in r²SCAN+rVV10 at one k-point, without spin. A cell counts as relaxed if no force is over 0.15 eV/Å. A learned potential proposes how the ions follow a strain or a field, and directions in which it slides are pinned. That can leave one cell's modulus a fifth too high. The moduli are Voigt's averages, an upper bound. Neighbours are counted within 1.32 times the cation's usual distance to its three nearest anions, and their means are over the cations. The mean bond length averages each kind of bond's median. The formation energy is from the elements' crystals and molecules, whose runs had their own cutoff and k-meshes, with no correction. The electrons' responses are plain r²SCAN's. The spectrum is of independent electrons on a finer mesh, with the empty bands raised by HSE06's shift. Tauc's line is fitted where α is 30,000 to 200,000 per cm, and no gap is given where it ends well below the cells' lowest transitions. The index is at 633 nm, from ε∞ in a finite field, with that spectrum's dispersion.", "check_against_measurements": {"summary": "Against measurements on dense films and bulk glasses of oxides and oxynitrides, this method's mean error, and its root-mean-square error in a change, were: density 1% low and 5% (45 cases); Young's modulus 18% low and 21% (29 cases); index 1% high and 3% (34 cases); dielectric constant κ 3% low and 37% (76 cases); Tauc gap 13% low and 23% (31 cases, and 1 with no value). Over amorphous materials of all sorts, they were 1% high and 2% for 50 bond lengths, and 1% high and 13% for 53 coordination numbers. No formation energy or thermal conductivity was compared.", "properties": {"density": {"bar": "met", "least_change_taken_as_resolved": "12%"}, "Young's modulus": {"bar": "missed, with an error in a change of 21% (23% among films), against a bar of 11% and 64% for predicting no change", "least_change_taken_as_resolved": "26%"}, "refractive index": {"bar": "missed, with an error in a change of 4.1% among films, against a bar of 3.5% and 19% for predicting no change", "least_change_taken_as_resolved": "7%"}, "dielectric constant κ": {"bar": "missed, with an error in a change of 37% (45% among films), against a bar of 15% and 90% for predicting no change", "least_change_taken_as_resolved": "57%"}, "Tauc gap": {"bar": "missed, with an error in a change of 23%, against a bar of 9% and 39% for predicting no change", "least_change_taken_as_resolved": "26%"}, "mean bond length": {"bar": "missed, with an error in a change of 2.7% among films, against a bar of 2% and 22% for predicting no change", "least_change_taken_as_resolved": "4%"}, "mean coordination number": {"bar": "missed, with an error in a change of 13% (15% among films), against a bar of 10% and 69% for predicting no change", "least_change_taken_as_resolved": "17%"}}}, "atoms_in_the_cell": {"Ge": 12, "Nb": 10, "O": 69, "Ti": 10}, "density_g_per_cm3": 3.785, "youngs_modulus_gpa": 56.076, "mean_coordination": 4.688, "mean_bond_length_angstrom": 1.853, "formation_energy_ev_per_atom": -2.553, "bulk_modulus_gpa": 41.531, "shear_modulus_gpa": 21.991, "failures": [], "structure_from_the_learned_potential": {"cubic_cell_side_angstrom": 11.443, "positions_angstrom": {"Ge": [[1.574, 5.04, 10.0], [5.669, 6.362, 0.532], [5.093, 0.086, 7.986], [10.367, 0.89, 0.064], [9.797, 6.932, 0.439], [2.578, 1.707, 7.494], [3.838, 5.189, 2.897], [6.783, 9.83, 5.908], [10.245, 1.837, 3.608], [1.852, 11.302, 0.709], [11.417, 6.22, 5.273], [3.354, 9.253, 1.909]], "Nb": [[2.536, 5.144, 7.015], [6.185, 4.227, 7.228], [0.275, 3.432, 0.965], [9.453, 0.185, 8.578], [7.728, 6.246, 3.14], [8.118, 5.124, 9.739], [9.883, 8.39, 7.755], [4.675, 8.987, 10.005], [3.365, 2.558, 10.791], [1.137, 8.261, 10.455]], "O": [[8.022, 0.985, 9.213], [4.155, 10.178, 8.565], [2.118, 5.293, 2.726], [2.29, 10.607, 2.25], [10.795, 7.478, 6.39], [0.001, 6.884, 3.668], [5.447, 0.769, 9.548], [8.039, 3.392, 10.079], [6.561, 11.132, 7.069], [8.947, 9.805, 9.197], [9.262, 11.026, 0.279], [6.511, 5.636, 8.668], [7.992, 8.731, 6.693], [3.122, 4.273, 9.8], [11.374, 2.873, 2.809], [4.491, 5.316, 1.275], [11.092, 0.576, 4.494], [9.175, 2.663, 4.698], [9.233, 0.992, 2.467], [6.355, 9.747, 10.506], [10.057, 1.298, 7.104], [8.599, 8.142, 11.398], [7.196, 10.172, 1.602], [1.407, 0.541, 6.91], [8.544, 5.566, 4.674], [2.344, 7.847, 1.948], [1.359, 5.705, 8.368], [0.476, 0.934, 0.911], [7.075, 5.599, 11.242], [9.722, 5.765, 10.591], [8.719, 7.049, 8.459], [5.147, 2.913, 11.06], [6.81, 4.599, 2.825], [7.383, 7.875, 3.991], [1.59, 6.44, 11.049], [4.148, 1.137, 6.934], [6.236, 6.312, 6.245], [11.281, 7.783, 0.761], [4.348, 3.648, 3.586], [2.691, 8.378, 9.583], [6.482, 1.603, 3.043], [2.054, 3.27, 6.936], [6.742, 3.527, 5.485], [5.821, 8.206, 8.495], [3.524, 6.852, 6.866], [10.071, 2.572, 0.372], [3.931, 9.537, 0.271], [4.859, 7.199, 10.712], [2.633, 1.699, 9.227], [6.407, 7.312, 1.834], [1.649, 5.725, 5.495], [10.386, 10.219, 7.108], [11.231, 8.243, 9.111], [11.366, 5.19, 1.35], [0.382, 3.882, 10.439], [10.784, 0.648, 9.786], [7.056, 10.388, 4.277], [5.294, 8.909, 5.785], [10.685, 4.749, 5.824], [4.413, 6.43, 4.002], [4.686, 9.254, 3.008], [1.156, 10.013, 11.163], [9.113, 6.364, 1.949], [2.192, 3.207, 0.743], [7.177, 1.33, 0.374], [6.127, 2.899, 8.397], [4.356, 4.428, 6.876], [8.323, 4.381, 7.46], [3.172, 0.809, 0.161]], "Ti": [[8.094, 9.765, 10.993], [6.585, 2.021, 10.191], [7.54, 0.603, 1.937], [0.993, 6.596, 2.133], [11.23, 0.247, 6.24], [6.486, 9.149, 2.94], [6.971, 7.277, 7.67], [4.737, 7.191, 5.624], [8.98, 4.143, 5.755], [6.098, 3.211, 3.761]]}}, "structure_relaxed_by_dft": {"cubic_cell_side_angstrom": 11.407, "positions_angstrom": {"Ge": [[1.672, 4.974, 9.981], [5.708, 6.303, 0.514], [5.044, 0.217, 8.037], [10.336, 0.868, 0.057], [9.771, 6.876, 0.402], [2.498, 1.729, 7.477], [3.814, 5.143, 2.854], [6.729, 9.876, 5.926], [10.226, 1.854, 3.56], [1.88, 11.223, 0.706], [11.328, 6.192, 5.236], [3.341, 9.179, 1.956]], "Nb": [[2.507, 5.155, 6.952], [6.131, 4.253, 7.21], [0.354, 3.388, 0.917], [9.315, 0.178, 8.54], [7.738, 6.219, 3.144], [8.141, 5.086, 9.621], [9.842, 8.38, 7.751], [4.657, 8.981, 9.993], [3.498, 2.432, 10.695], [1.163, 8.186, 10.403]], "O": [[7.849, 0.871, 9.248], [4.146, 10.248, 8.614], [2.089, 5.176, 2.664], [2.277, 10.545, 2.272], [10.695, 7.443, 6.354], [11.343, 6.808, 3.612], [5.188, 1.035, 9.598], [8.084, 3.35, 10.06], [6.51, 11.191, 7.093], [8.909, 9.75, 9.174], [9.3, 10.912, 0.277], [6.477, 5.646, 8.634], [7.935, 8.768, 6.695], [3.212, 4.183, 9.766], [11.393, 2.861, 2.782], [4.484, 5.296, 1.243], [11.023, 0.574, 4.47], [9.123, 2.689, 4.619], [9.23, 0.97, 2.422], [6.321, 9.811, 10.464], [9.908, 1.307, 7.063], [8.549, 8.085, 11.351], [7.194, 10.112, 1.609], [1.335, 0.566, 6.872], [8.571, 5.562, 4.691], [2.336, 7.772, 2.005], [1.419, 5.704, 8.373], [0.511, 0.912, 0.856], [7.104, 5.558, 11.157], [9.724, 5.747, 10.477], [8.657, 7.046, 8.425], [5.243, 2.996, 11.141], [6.789, 4.59, 2.843], [7.377, 7.842, 4.011], [1.677, 6.394, 11.031], [4.09, 1.202, 6.922], [6.202, 6.316, 6.203], [11.26, 7.728, 0.726], [4.343, 3.617, 3.581], [2.71, 8.346, 9.516], [6.467, 1.588, 3.071], [1.988, 3.296, 6.902], [6.75, 3.549, 5.494], [5.745, 8.222, 8.455], [3.521, 6.857, 6.823], [10.084, 2.559, 0.365], [3.907, 9.471, 0.315], [4.923, 7.205, 10.685], [2.496, 1.679, 9.212], [6.415, 7.262, 1.841], [1.623, 5.782, 5.447], [10.31, 10.201, 7.088], [11.2, 8.186, 9.07], [11.33, 5.156, 1.281], [0.409, 3.861, 10.372], [10.664, 0.662, 9.711], [7.041, 10.379, 4.275], [5.269, 8.916, 5.792], [10.676, 4.69, 5.842], [4.369, 6.387, 3.967], [4.681, 9.181, 3.055], [1.18, 9.935, 11.122], [9.088, 6.296, 1.911], [2.25, 3.126, 0.634], [7.202, 1.279, 0.401], [6.158, 2.928, 8.385], [4.314, 4.422, 6.832], [8.313, 4.417, 7.484], [3.235, 0.747, 0.182]], "Ti": [[8.053, 9.731, 10.991], [6.599, 2.111, 10.248], [7.514, 0.577, 1.981], [0.976, 6.521, 2.1], [11.118, 0.269, 6.219], [6.486, 9.097, 2.956], [6.91, 7.3, 7.634], [4.703, 7.203, 5.566], [8.962, 4.118, 5.759], [6.087, 3.203, 3.778]]}}, "run_times": ["melt and quench on the learned potential PET-MAD-S 1.6 (with VASP's single points, to correct its pressure), 6 runs (98 to 104 atoms): 8,694 to 11,466 s each on 4 vCPUs (AMD EPYC).", "r²SCAN+rVV10 relaxation in VASP, 6 runs (98 to 104 atoms): 899 to 6,023 s each on 16 vCPUs (AMD EPYC, Intel Xeon).", "r²SCAN response to a field in VASP, 4 runs (101 to 104 atoms): 2,664 to 3,203 s each on 16 vCPUs (AMD EPYC, Intel Xeon).", "r²SCAN+rVV10 force constants in VASP, 4 runs (101 to 104 atoms): 1,159 to 2,126 s each on 16 vCPUs (AMD EPYC, Intel Xeon).", "r²SCAN+rVV10 elastic constants in VASP, 6 runs (98 to 104 atoms): 1,957 to 3,072 s each on 16 vCPUs (AMD EPYC, Intel Xeon).", "HSE06 levels in VASP, 4 runs (101 to 104 atoms): 218 to 380 s each on 16 vCPUs (AMD EPYC).", "r²SCAN optical spectrum in VASP, 4 runs (101 to 104 atoms): 749 to 1,413 s each on 16 vCPUs (AMD EPYC, Intel Xeon).", "r²SCAN response to a field in VASP (again, by damped steps, as the Born charges had missed their sum rule) (101 atoms): 2,934 s on 16 vCPUs (Intel Xeon)."]}